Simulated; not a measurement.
{"material": "amorphous Ta₆₆Ge₂₃Ti₁₁ oxide", "family": "optical oxide films and glasses", "design": {"base": "Ta", "second": "Ge", "second_percent": 23, "third": "Ti", "third_percent": 11, "fourth": null, "fourth_percent": 0}, "nominal_atomic_percent": {"Ge": 6.91, "O": 69.97, "Ta": 19.82, "Ti": 3.3}, "method": "One cell of this glass, which learned potentials quenched from the melt and DFT then relaxed. One cell's values scatter about the glass's. Springs kept the hot anions from pairing. So fast a quench leaves more disorder than a real glass has, and the composition may really crystallise or unmix. VASP then calculated the cells in r²SCAN+rVV10 at one k-point, without spin. A cell counts as relaxed if no force is over 0.15 eV/Å. A learned potential proposes how the ions follow a strain or a field, and directions in which it slides are pinned. That can leave one cell's modulus a fifth too high. The moduli are Voigt's averages, an upper bound. Neighbours are counted within 1.32 times the cation's usual distance to its three nearest anions, and their means are over the cations. The mean bond length averages each kind of bond's median. The formation energy is from the elements' crystals and molecules, whose runs had their own cutoff and k-meshes, with no correction. The electrons' responses are plain r²SCAN's. The spectrum is of independent electrons on a finer mesh, with the empty bands raised by HSE06's shift. Tauc's line is fitted where α is 30,000 to 200,000 per cm, and no gap is given where it ends well below the cells' lowest transitions. The index is at 633 nm, from ε∞ in a finite field, with that spectrum's dispersion.", "check_against_measurements": {"summary": "Against measurements on dense films and bulk glasses of oxides and oxynitrides, this method's mean error, and its root-mean-square error in a change, were: density 1% low and 5% (45 cases); Young's modulus 18% low and 21% (29 cases); index 1% high and 3% (34 cases); dielectric constant κ 3% low and 37% (76 cases); Tauc gap 13% low and 23% (31 cases, and 1 with no value). Over amorphous materials of all sorts, they were 1% high and 2% for 50 bond lengths, and 1% high and 13% for 53 coordination numbers. No formation energy or thermal conductivity was compared.", "properties": {"density": {"bar": "met", "least_change_taken_as_resolved": "12%"}, "Young's modulus": {"bar": "missed, with an error in a change of 21% (23% among films), against a bar of 11% and 64% for predicting no change", "least_change_taken_as_resolved": "26%"}, "refractive index": {"bar": "missed, with an error in a change of 4.1% among films, against a bar of 3.5% and 19% for predicting no change", "least_change_taken_as_resolved": "7%"}, "dielectric constant κ": {"bar": "missed, with an error in a change of 37% (45% among films), against a bar of 15% and 90% for predicting no change", "least_change_taken_as_resolved": "57%"}, "Tauc gap": {"bar": "missed, with an error in a change of 23%, against a bar of 9% and 39% for predicting no change", "least_change_taken_as_resolved": "26%"}, "mean bond length": {"bar": "missed, with an error in a change of 2.7% among films, against a bar of 2% and 22% for predicting no change", "least_change_taken_as_resolved": "4%"}, "mean coordination number": {"bar": "missed, with an error in a change of 13% (15% among films), against a bar of 10% and 69% for predicting no change", "least_change_taken_as_resolved": "17%"}}}, "atoms_in_the_cell": {"Ge": 7, "O": 70, "Ta": 20, "Ti": 3}, "density_g_per_cm3": 6.43, "youngs_modulus_gpa": 79.993, "mean_coordination": 5.233, "mean_bond_length_angstrom": 1.91, "formation_energy_ev_per_atom": -2.765, "static_dielectric_constant": 14.773, "refractive_index": 2.021, "tauc_gap_ev": 4.749, "bulk_modulus_gpa": 52.165, "shear_modulus_gpa": 32.141, "electronic_dielectric_constant": 3.929, "hse06_gap_between_levels_at_gamma_ev": 4.803, "failures": [], "structure_from_the_learned_potential": {"cubic_cell_side_angstrom": 11.265, "positions_angstrom": {"Ge": [[1.685, 0.776, 9.616], [8.103, 4.909, 6.923], [7.896, 1.605, 2.978], [2.684, 6.631, 4.089], [7.021, 0.559, 7.87], [4.354, 7.642, 6.366], [10.327, 7.361, 7.056]], "O": [[6.895, 9.625, 3.078], [2.407, 5.208, 3.123], [0.196, 10.95, 7.112], [7.515, 8.078, 9.436], [3.197, 3.607, 0.879], [4.772, 8.864, 5.229], [7.984, 4.867, 5.169], [7.278, 5.531, 11.065], [9.358, 3.73, 7.235], [11.155, 10.518, 1.242], [2.28, 0.69, 5.551], [9.419, 8.886, 7.725], [6.632, 10.077, 7.932], [10.052, 7.34, 5.331], [6.262, 1.114, 6.403], [9.034, 2.971, 3.095], [0.586, 8.351, 7.129], [11.109, 0.957, 3.646], [1.782, 7.306, 9.465], [6.422, 10.488, 10.989], [1.879, 4.137, 6.653], [0.05, 9.451, 9.665], [10.98, 6.87, 10.791], [9.404, 8.519, 3.177], [3.336, 8.453, 7.505], [6.932, 4.486, 8.102], [2.163, 0.252, 2.179], [10.289, 1.88, 0.717], [6.562, 2.354, 3.828], [5.024, 11.067, 4.171], [1.902, 5.786, 0.434], [5.031, 4.22, 9.995], [10.644, 4.646, 5.087], [7.973, 5.601, 2.532], [0.528, 8.157, 2.229], [3.72, 6.286, 5.466], [0.12, 4.198, 11.245], [6.756, 2.872, 0.226], [3.209, 8.033, 3.165], [8.854, 3.28, 9.897], [5.841, 7.257, 7.211], [8.883, 10.607, 9.931], [0.227, 3.754, 8.877], [0.365, 2.179, 6.227], [6.621, 1.435, 9.327], [9.417, 8.841, 0.507], [1.925, 9.12, 0.429], [4.829, 5.933, 0.817], [2.568, 4.916, 9.483], [1.675, 1.399, 11.238], [8.777, 0.451, 7.555], [4.105, 9.848, 1.957], [5.729, 7.281, 3.032], [11.127, 1.019, 9.367], [10.274, 9.978, 5.029], [3.991, 2.125, 3.274], [1.136, 7.075, 4.698], [6.925, 8.057, 0.832], [1.27, 9.868, 4.166], [2.392, 10.535, 9.178], [2.476, 1.848, 8.455], [4.621, 1.179, 0.582], [7.659, 8.944, 5.706], [4.089, 2.579, 5.95], [8.562, 6.615, 7.331], [10.82, 5.13, 2.546], [7.535, 0.814, 1.499], [1.301, 2.726, 2.164], [8.462, 0.367, 4.07], [11.127, 5.919, 7.844]], "Ta": [[0.291, 0.927, 1.793], [10.066, 10.628, 8.458], [0.506, 0.101, 5.244], [5.224, 1.478, 4.807], [1.765, 8.819, 8.484], [11.169, 4.032, 6.748], [7.325, 8.368, 7.538], [1.203, 4.612, 1.793], [5.089, 9.097, 3.382], [8.407, 9.731, 4.194], [6.916, 4.059, 10.043], [10.516, 2.738, 10.286], [11.162, 8.397, 4.075], [11.254, 8.576, 0.269], [2.391, 2.333, 6.658], [0.856, 5.525, 9.812], [6.516, 6.429, 1.508], [9.214, 4.718, 3.664], [7.794, 9.256, 10.846], [3.248, 1.827, 1.645]], "Ti": [[6.372, 1.076, 0.016], [2.294, 9.497, 2.112], [3.706, 4.924, 11.001]]}}, "structure_relaxed_by_dft": {"cubic_cell_side_angstrom": 11.166, "positions_angstrom": {"Ge": [[1.718, 0.782, 9.561], [7.965, 4.829, 6.839], [7.851, 1.597, 2.871], [2.699, 6.557, 4.066], [6.998, 0.612, 7.77], [4.33, 7.577, 6.334], [10.187, 7.248, 6.954]], "O": [[6.856, 9.529, 3.036], [2.452, 5.157, 3.072], [0.412, 10.688, 7.185], [7.494, 8.034, 9.405], [3.052, 3.657, 0.854], [4.755, 8.806, 5.205], [7.854, 4.804, 5.086], [7.152, 5.477, 10.91], [9.209, 3.635, 7.173], [0.031, 10.364, 1.346], [2.36, 0.681, 5.513], [9.332, 8.802, 7.658], [6.586, 10.044, 7.889], [9.905, 7.199, 5.216], [6.275, 1.145, 6.283], [9.004, 2.948, 2.999], [0.559, 8.179, 6.971], [11.026, 0.942, 3.719], [1.653, 7.295, 9.333], [6.275, 10.405, 10.828], [1.837, 4.083, 6.548], [0.02, 9.368, 9.601], [10.763, 6.752, 10.672], [9.365, 8.498, 3.123], [3.289, 8.42, 7.428], [6.781, 4.404, 8.01], [2.184, 0.299, 2.205], [10.152, 1.772, 0.745], [6.513, 2.376, 3.692], [4.978, 11.009, 4.08], [1.846, 5.827, 0.393], [4.925, 4.065, 9.938], [10.524, 4.527, 5.048], [7.88, 5.528, 2.466], [0.553, 8.004, 2.208], [3.738, 6.197, 5.439], [0.131, 4.134, 11.159], [6.719, 2.842, 0.318], [3.18, 7.986, 3.155], [8.77, 3.237, 9.836], [5.773, 7.175, 7.236], [8.804, 10.586, 9.864], [0.211, 3.67, 8.798], [0.362, 2.039, 6.265], [6.582, 1.519, 9.224], [9.381, 8.845, 0.526], [1.941, 9.001, 0.388], [4.725, 5.969, 0.736], [2.523, 4.927, 9.322], [1.622, 1.437, 0.006], [8.761, 0.492, 7.461], [4.071, 9.776, 1.888], [5.657, 7.193, 3.019], [11.059, 0.992, 9.274], [10.206, 9.88, 5.075], [3.946, 2.223, 3.256], [1.136, 6.947, 4.676], [6.901, 8.002, 0.86], [1.297, 9.76, 4.151], [2.421, 10.435, 9.166], [2.547, 1.866, 8.438], [4.531, 1.224, 0.528], [7.572, 8.867, 5.673], [4.132, 2.637, 5.937], [8.443, 6.532, 7.268], [10.739, 5.162, 2.533], [7.489, 0.704, 1.438], [1.248, 2.718, 2.2], [8.412, 0.397, 4.015], [10.984, 5.802, 7.763]], "Ta": [[0.287, 0.924, 1.863], [9.995, 10.537, 8.408], [0.559, 0.065, 5.281], [5.189, 1.527, 4.716], [1.683, 8.812, 8.331], [11.037, 3.904, 6.71], [7.258, 8.316, 7.501], [1.207, 4.616, 1.75], [5.035, 9.041, 3.343], [8.351, 9.666, 4.171], [6.821, 3.959, 9.943], [10.426, 2.672, 10.238], [11.095, 8.291, 4.054], [0.01, 8.432, 0.269], [2.444, 2.314, 6.623], [0.789, 5.494, 9.677], [6.425, 6.367, 1.483], [9.136, 4.692, 3.613], [7.713, 9.232, 10.797], [3.193, 1.882, 1.629]], "Ti": [[6.288, 1.079, 11.161], [2.257, 9.438, 2.062], [3.635, 4.937, 10.842]]}}, "run_times": ["melt and quench on the learned potential PET-MAD-S 1.6 (with VASP's single points, to correct its pressure), 6 runs (100 to 103 atoms): 5,986 to 12,760 s each on 4 vCPUs (AMD EPYC, Intel Xeon).", "r²SCAN+rVV10 relaxation in VASP, 6 runs (100 to 103 atoms): 808 to 4,603 s each on 16 vCPUs (AMD EPYC, Intel Xeon).", "r²SCAN response to a field in VASP, 4 runs (100 to 103 atoms): 1,434 to 4,194 s each on 16 vCPUs (AMD EPYC, Intel Xeon).", "r²SCAN+rVV10 force constants in VASP, 4 runs (100 to 103 atoms): 1,056 to 1,760 s each on 16 vCPUs (AMD EPYC, Intel Xeon).", "r²SCAN+rVV10 elastic constants in VASP, 6 runs (100 to 103 atoms): 1,751 to 3,271 s each on 16 vCPUs (AMD EPYC, Intel Xeon).", "HSE06 levels in VASP, 4 runs (100 to 103 atoms): 310 to 431 s each on 16 vCPUs (AMD EPYC).", "r²SCAN optical spectrum in VASP, 4 runs (100 to 103 atoms): 807 to 1,716 s each on 16 vCPUs (AMD EPYC, Intel Xeon)."]}